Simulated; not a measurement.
{"material": "amorphous Si₆₉B₂₀Zn₁₁ oxide", "family": "silicate glasses and oxynitrides", "design": {"base": "Si", "second": "Zn", "second_percent": 11, "third": "B", "third_percent": 20, "fourth": null, "fourth_percent": 0, "nitrogen": 0}, "nominal_atomic_percent": {"B": 7.17, "O": 64.16, "Si": 24.73, "Zn": 3.94}, "method": "The learned potential PET-MAD-S 1.6 cooled 6 melts of about 101 atoms (starting temperature 4300 to 4500 K) at 120 K/ps, with its pressure corrected to DFT's, to 45% of their starting temperature, and then to 300 K in a few ps. r²SCAN+rVV10 then relaxed each glass's atoms and volume at 0 K. Springs kept the hot anions from pairing. So fast a quench leaves more disorder than a real glass has, and the composition may really crystallise or unmix. VASP then calculated the cells in r²SCAN+rVV10 at one k-point, without spin. A cell counts as relaxed if no force is over 0.15 eV/Å. A learned potential proposes how the ions follow a strain or a field, and directions in which it slides are pinned. That can leave one cell's modulus a fifth too high. The moduli are Voigt's averages, an upper bound. Neighbours are counted within 1.32 times the cation's usual distance to its three nearest anions, and their means are over the cations. The mean bond length averages each kind of bond's median. The formation energy is from the elements' crystals and molecules, whose runs had their own cutoff and k-meshes, with no correction. The electrons' responses are plain r²SCAN's. The spectrum is of independent electrons on a finer mesh, with the empty bands raised by HSE06's shift. Tauc's line is fitted where α is 30,000 to 200,000 per cm, and no gap is given where it ends well below the cells' lowest transitions. The index is at 633 nm, from ε∞ in a finite field, with that spectrum's dispersion.", "check_against_measurements": {"summary": "Against measurements on dense films and bulk glasses of oxides and oxynitrides, this method's mean error, and its root-mean-square error in a change, were: density 1% low and 5% (45 cases); Young's modulus 18% low and 21% (29 cases); index 1% high and 3% (34 cases); dielectric constant κ 3% low and 37% (76 cases); Tauc gap 13% low and 23% (31 cases, and 1 with no value). Over amorphous materials of all sorts, they were 1% high and 2% for 50 bond lengths, and 1% high and 13% for 53 coordination numbers. No formation energy or thermal conductivity was compared.", "properties": {"density": {"bar": "met", "least_change_taken_as_resolved": "12%"}, "Young's modulus": {"bar": "missed, with an error in a change of 21% (23% among films), against a bar of 11% and 64% for predicting no change", "least_change_taken_as_resolved": "26%"}, "refractive index": {"bar": "missed, with an error in a change of 4.1% among films, against a bar of 3.5% and 19% for predicting no change", "least_change_taken_as_resolved": "7%"}, "dielectric constant κ": {"bar": "missed, with an error in a change of 37% (45% among films), against a bar of 15% and 90% for predicting no change", "least_change_taken_as_resolved": "57%"}, "Tauc gap": {"bar": "missed, with an error in a change of 23%, against a bar of 9% and 39% for predicting no change", "least_change_taken_as_resolved": "26%"}, "mean bond length": {"bar": "missed, with an error in a change of 2.7% among films, against a bar of 2% and 22% for predicting no change", "least_change_taken_as_resolved": "4%"}, "mean coordination number": {"bar": "missed, with an error in a change of 13% (15% among films), against a bar of 10% and 69% for predicting no change", "least_change_taken_as_resolved": "17%"}}}, "density_g_per_cm3": {"mean": 2.351, "standard_error": 0.059, "cells": 6}, "youngs_modulus_gpa": {"mean": 44.547, "standard_error": 2.92, "cells": 6}, "refractive_index": {"mean": 1.482, "standard_error": 0.017, "cells": 4}, "static_dielectric_constant": {"mean": 4.411, "standard_error": 0.253, "cells": 4}, "tauc_gap_ev": {"mean": 6.186, "standard_error": 0.017, "cells": 4}, "mean_coordination": {"mean": 3.752, "standard_error": 0.01, "cells": 6}, "mean_bond_length_angstrom": {"mean": 1.615, "standard_error": 0.002, "cells": 6}, "formation_energy_ev_per_atom": {"mean": -2.752, "standard_error": 0.007, "cells": 6}, "reuss_lower_bound_on_youngs_modulus_gpa": 29.58, "neighbours": {"B": {"O": {"number": 2.977, "median_distance_angstrom": 1.368}}, "O": {"B": {"number": 0.336, "median_distance_angstrom": 1.368}, "Si": {"number": 1.538, "median_distance_angstrom": 1.619}, "Zn": {"number": 0.223, "median_distance_angstrom": 1.958}}, "Si": {"O": {"number": 4.0, "median_distance_angstrom": 1.619}}, "Zn": {"O": {"number": 3.625, "median_distance_angstrom": 1.958}}}, "spectrum": {"note": "Near and below the gap it includes the defect states that so fast a quench leaves.", "photon_energy_ev": [5.2, 5.7, 6.2, 6.7, 7.2, 7.7, 8.2, 8.7, 9.2], "epsilon_2": [0.009, 0.008, 0.054, 0.093, 0.1, 0.193, 0.27, 0.384, 0.501]}, "notes_on_the_results": {"remarks": ["HSE06's highest filled and lowest empty levels at Γ, which may be a defect's, lie 5.80, 5.17, 5.32, 5.82 eV apart in the cells. It puts the six levels on each side of the gap 1.24 eV further apart, on average, than r²SCAN does.", "Tauc's line is fitted to the cells' mean r²SCAN spectrum of independent electrons, raised by that much, where α is 30,000 to 200,000 cm⁻¹. α first reaches 10,000 cm⁻¹ at 6.20 eV and 100,000 cm⁻¹ at 8.75 eV.", "The cells' own indices are 1.520, 1.438, 1.481, 1.486, and those cells' mean density is 2.314 g/cm³."]}, "run_times": ["melt and quench on the learned potential PET-MAD-S 1.6 (with VASP's single points, to correct its pressure), 6 runs (98 to 103 atoms): 3,633 to 7,076 s each on 4 vCPUs (AMD EPYC, Intel Xeon).", "r²SCAN+rVV10 relaxation in VASP, 6 runs (98 to 103 atoms): 711 to 5,343 s each on 16 vCPUs (AMD EPYC).", "r²SCAN response to a field in VASP, 4 runs (98 to 103 atoms): 1,157 to 3,457 s each on 16 vCPUs (AMD EPYC).", "r²SCAN+rVV10 force constants in VASP, 4 runs (98 to 103 atoms): 1,461 to 2,132 s each on 16 vCPUs (AMD EPYC, Intel Xeon).", "r²SCAN+rVV10 elastic constants in VASP, 6 runs (98 to 103 atoms): 2,044 to 3,282 s each on 16 vCPUs (AMD EPYC, Intel Xeon).", "HSE06 levels in VASP, 4 runs (98 to 103 atoms): 172 to 299 s each on 16 vCPUs (AMD EPYC).", "r²SCAN optical spectrum in VASP, 4 runs (98 to 103 atoms): 503 to 984 s each on 16 vCPUs (AMD EPYC).", "r²SCAN response to a field in VASP (again, by damped steps, as the Born charges had missed their sum rule), 2 runs (98 to 103 atoms): 2,228 to 3,844 s each on 16 vCPUs (AMD EPYC)."]}